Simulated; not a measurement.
{"formula": "HfZr2Ni4Bi4", "space_group": "I-42m", "property": "effective masses", "method": {"name": "r²SCAN without spin–orbit coupling or phonons, as the bare bands' conductivity masses, averaged over each edge's carriers at 300 K", "program": "The DFT code and BoltzTraP2 26.3.1", "known_error": "We have no test on the edges of a gap that may lie between d levels, whose masses depend strongly on the functional."}, "notes": ["A carrier's mass is the harmonic mean over directions.", "The distance to the next band is the least at one k-point, among the states within 0.1 eV of the edge.", "Coordinates of k are in the reciprocal axes of the conventional cell.", "The remaining notes are on the crystal's structure and ground state.", "Without spin–orbit coupling, the gap in r²SCAN of a compound of Pb, Bi or Po can be far wider than the real one, as it is in PbTe and Bi₂Te₃."], "structure": {"cell": {"a": 6.195, "c": 12.219}, "sites": [["Hf", "2a", 0, 0, 0], ["Zr", "4d", 0, 0.5, 0.25], ["Ni", "8i", 0.2337, 0.2337, 0.1295], ["Bi", "4c", 0, 0.5, 0], ["Bi", "4e", 0, 0, 0.268]], "relaxed_in": "r²SCAN", "starting_structure": "a calculated one from the Open Quantum Materials Database"}, "values": {"electron_mass_mₑ": 0.37, "electron_masses_by_direction_mₑ": {"in the ab plane": 0.29, "along c": 0.85}, "electron_density_of_states_mass_mₑ": 0.39, "effective_density_of_conduction_states_at_300_K_per_cm3": 6.2e+18, "conduction_bottom_at": "zone-boundary point k = (0, 0, 1)", "distance_to_the_next_conduction_band_eV": 0.09, "hole_mass_mₑ": 0.72, "hole_masses_by_direction_mₑ": {"in the ab plane": 0.49, "along c": 17}, "hole_density_of_states_mass_mₑ": 2.1, "effective_density_of_valence_states_at_300_K_per_cm3": 7.4e+19, "valence_top_at": "zone-boundary point k = (0.5, 0.5, 0)", "distance_to_the_next_valence_band_eV": 0.0}, "ground_state": {"method": "r²SCAN", "program": "dft", "energy_above_hull_meV_per_atom": 0, "magnetic_order": "none"}, "run_times": {"this_property": ["r²SCAN single point with band energies, 2 runs (11 atoms, 5×5×5 k-mesh): 15 s (bands at 1 k-point) and 27 s (bands at 30 k-points) on 4 vCPUs (AMD EPYC).", "r²SCAN single point with band energies, 5 runs (11 atoms, 5×5×5 k-mesh): from 23 s (bands at 223 k-points) to 31 s (bands at 248 k-points) on 16 vCPUs (AMD EPYC), summing to 2.2 min.", "BoltzTraP2, band interpolation and Boltzmann transport (11 atoms, 6 bands, 651 irreducible k-points): 18 s on 4 vCPUs (AMD EPYC).", "Together these used 39 vCPU-minutes."]}}